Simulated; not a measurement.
{"property": "core-level binding energies and their shifts (XPS)", "surface": "bare Cu(111)", "species": "Hf(OtBu)4 (tetrakis(tert-butoxo)hafnium), adsorbed whole. Its Hf is bonded to 2 Cu of the surface; 2 of its O are each bonded to 1 Cu of the surface.", "structure_from": "r²SCAN+rVV10 in our DFT code relaxed it, after a search with a learned potential. It's the lowest structure found in which the adsorbate stays whole, and its reactions, which may lead lower, weren't searched for. In that functional it lies at -1.63 eV from the clean slab and the free adsorbate.", "series": ["Core levels after adsorption of compounds of Hf on bare Cu(111), changing the ligands", "Core levels after adsorption of the compounds M(OtBu)4 on bare Cu(111), changing the central atom M", "Core levels after adsorption of Hf(OtBu)4 on the close-packed faces of bare metals, changing the metal", "Core levels after adsorption of Hf(OtBu)4 on the metals, nitrides and oxides that meet in selective deposition, changing the surface"], "slab": "The slab was cut from the bulk crystal, with 4 atomic layers. The lowest 2 are held at the bulk's places. Its pattern was then repeated in a wider cell. Here its cell has 108 Cu, Hf, 16 C, 4 O and 36 H in all, on 1.48 nm², which makes 0.67 of the added species per nm².", "definition": "A binding energy is the energy that takes one electron out of that atom's core shell, with the other electrons relaxed and the nuclei held, as in the main line of an X-ray photoelectron spectrum (XPS). It counts from the Fermi level. For a shift from a gas, the clean face's work function is added. A shift is this line less the other, so that a positive one is a higher binding energy. Its initial-state part is the change in the depth of the shell's Kohn–Sham level without a hole, and its final-state part is the rest, which is negative where the hole is better screened. Satellites, multiplets and vibrations are left out.", "method": "Plane-wave PAW DFT in VASP 6.6.1, in r²SCAN, RPBE and PBEsol, all on that one structure, with a cutoff of 450 eV, real-space projectors, Gaussian smearing of 0.15 eV, a shifted 3×3 mesh, and the Coulomb kernel cut off across the vacuum. The PAW files are Cu, Hf_sv_GW, C, O and H. Each energy is the difference of two self-consistent total energies, with and without the hole (ΔSCF). The hole is spherical and has no spin, and the rest of the core is frozen. The runs have no spin. The electron goes to the Fermi level. Our own classical correction, for a charge and its mirror image with the calculated dipole, takes out the repulsion of the hole's periodic images. Charges are Bader's, from critic2, and count the hole's own. They're only a rough guide to a shift, since a hole makes its atom's basin swell, and the border between two atoms of one element moves easily. So a species' gain of Bader electrons overstates what the hole draws from the slab, most of all where its atom is bonded to the surface. A bond here is a distance within about 0.4 Å of the sum of two covalent radii.", "scale": "The calculation gives only differences, so each functional is made to match one measured line of each element, which no shift depends on: Hf 4f7/2 at 14.2 eV from the Fermi level in hafnium (as given by the X-Ray Data Booklet); O 1s at 539.9 eV in H2O gas (as given by Ozaki et al., 2016); C 1s at 290.84 eV in CH4 gas (as given by Wang and Chong, 2025); Cu 2p3/2 at 932.7 eV from the Fermi level in copper (as given by the X-Ray Data Booklet).", "known_errors": "Our lab check was on faces of metals, clean and with atoms or small molecules. r²SCAN missed 19 measured shifts of the substrate's own top atoms by 0.07 eV on average, or 20% of their mean size (RPBE by 0.06 eV and PBEsol by 0.06 eV), and by 0.1 at most, and had the right sign in 15 of the 15 of 0.2 eV or more. It missed 34 binding energies by 0.20 eV on average, or 0.05% (RPBE by 0.26 eV and PBEsol by 0.27 eV), and by 0.7 at most. In a change of those from one species or surface to another it missed by 0.29 eV, or 23% of the changes' mean size. That met our own marks. It had no case like this one, with such a species on this sort of substrate, so these values' errors may be larger. A transition metal's own line in a compound is less sure: r²SCAN missed 6 measured shifts of Ti, Cr, Fe and Co between gases by 0.45 eV on average, or 18% (HSE06 by 0.30 eV). The scale of Hf is set in a metallic crystal, and carries over to other materials less well. On such scales r²SCAN's binding energies of gases were off from measurements by -0.1 to +0.1 eV for Sn, -1.2 to -0.3 eV for Ti, -1.1 to -0.3 eV for Cr, +0.3 to +0.4 eV for Fe and +0.2 to +0.9 eV for Co (at most 0.3%), and no other element was tested. A distance between such a line and another element's has that error too, and shifts between like compounds should be surer. On the molecules by which we chose the PAW files, r²SCAN's shifts differed on average from those of all-electron PySCF, whose whole core relaxes, by 0.04 eV for Hf (2%; 3 molecules; 0.25 eV in the final-state part alone), 0.03 eV for O (2%; 8 molecules; 0.05 eV in the final-state part alone), 0.05 eV for C (1%; 10 molecules; 0.03 eV in the final-state part alone) and 0.09 eV for Cu (16%; 3 molecules; 0.10 eV in the final-state part alone). In tests on Al, Cu or Ru, a line moved by 0.02 eV on average and 0.07 at most with the holes twice as far apart, at the same coverage (6 holes, in PBEsol); by 0.01 eV on average and 0.02 at most with a finer k-mesh (6 holes, in PBEsol); by 0.04 eV on average and 0.14 at most with a cutoff of 600 eV and exact projectors (6 holes, in r²SCAN). At the top of a tall species the holes' distance moved one by 0.11 eV. No thicker slab of a metal was tested. No shift of a surface species from a free molecule was checked against measurements, and such a one also has the error of the face's vacuum level. The lines are for this coverage, and include the field of the species in the other cells. In three PBEsol tests outside metals, a quarter of the coverage moved a line by 0.14 to 0.37 eV, or 14 to 27% of the species' change to the vacuum level. A line also depends on its structure: bonds 0.02 Å shorter moved one molecule's Hf 4f by 0.22 eV.", "substrate": {"about": "Its own lines are of a hole in a supercell of 64 atoms of the bulk crystal, at the slab's calculated lattice. The scales' crystals have lattices of their own, so even a pure metal's line can differ a little from the one that sets its scale.", "binding_energy_eV": {"Cu 2p3/2": {"r²SCAN": 932.8, "RPBE": 932.81, "PBEsol": 932.81}}, "clean_face's_work_function_eV": {"r²SCAN": 4.85, "RPBE": 4.61, "PBEsol": 4.92}, "work_function_with_the_species_in_r²SCAN_eV": 3.72}, "lines": [{"line": "Hf 4f7/2", "atom": "Hf1", "which_is": "Hf in Hf(OtBu)4, bonded to 4 O, and to 2 Cu of the surface", "atoms_like_it_with_itself": 1, "bond_lengths_ang": {"O": [1.91, 1.91, 2.11, 2.11], "surface Cu": [2.94, 2.94]}, "height_over_the_clean_face's_outermost_heavy_atom_ang": 2.6, "binding_energy_eV": {"r²SCAN": 15.98, "RPBE": 15.83, "PBEsol": 15.68}, "shifts": [{"from": "free Hf(OtBu)4's Hf bonded to 4 O", "eV": {"r²SCAN": -0.25, "RPBE": -0.34, "PBEsol": -0.16}, "initial-state_part_in_r²SCAN_eV": 1.87, "final-state_part_in_r²SCAN_eV": -2.12}], "in_r²SCAN": {"bader_charge_without_and_with_the_hole_e": [2.47, 2.36], "species'_gain_of_bader_electrons_with_the_hole": 0.84, "correction_for_the_hole's_images_already_included_eV": -0.02}}, {"line": "O 1s", "atom": "O2", "which_is": "O in Hf(OtBu)4, bonded to C and Hf, and to Cu of the surface", "atoms_like_it_with_itself": 2, "bond_lengths_ang": {"C": [1.45], "Hf": [2.11], "surface Cu": [2.05]}, "height_over_the_clean_face's_outermost_heavy_atom_ang": 2.3, "binding_energy_eV": {"r²SCAN": 530.66, "RPBE": 530.66, "PBEsol": 530.78}, "shifts": [{"from": "free Hf(OtBu)4's O bonded to C and Hf", "eV": {"r²SCAN": -0.7, "RPBE": -0.8, "PBEsol": -0.63}, "initial-state_part_in_r²SCAN_eV": 1.48, "final-state_part_in_r²SCAN_eV": -2.18}], "in_r²SCAN": {"bader_charge_without_and_with_the_hole_e": [-1.21, -0.74], "species'_gain_of_bader_electrons_with_the_hole": 0.48, "correction_for_the_hole's_images_already_included_eV": -0.02}}, {"line": "C 1s", "atom": "C3", "which_is": "C in Hf(OtBu)4, bonded to O and 3 C", "atoms_like_it_with_itself": 4, "bond_lengths_ang": {"O": [1.42], "C": [1.52, 1.52, 1.53]}, "height_over_the_clean_face's_outermost_heavy_atom_ang": 4.3, "doubt": "The hole draws much of an electron from the slab, although it lies over 4 Å above the surface. That state may be weak in a spectrum, whose main line would then lie higher.", "binding_energy_eV": {"r²SCAN": 286.71, "RPBE": 286.71, "PBEsol": 286.72}, "shifts": [{"from": "free Hf(OtBu)4's C bonded to O and 3 C", "eV": {"r²SCAN": -0.2, "RPBE": -0.33, "PBEsol": -0.21}, "initial-state_part_in_r²SCAN_eV": 1.18, "final-state_part_in_r²SCAN_eV": -1.38}], "in_r²SCAN": {"bader_charge_without_and_with_the_hole_e": [0.58, -0.5], "species'_gain_of_bader_electrons_with_the_hole": 0.43, "range_of_the_like_atoms'_initial-state_shifts_from_this_one_eV": [0.0, 0.06], "correction_for_the_hole's_images_already_included_eV": -0.12}}, {"line": "O 1s", "atom": "O4", "which_is": "O in Hf(OtBu)4, bonded to C and Hf", "atoms_like_it_with_itself": 2, "bond_lengths_ang": {"C": [1.42], "Hf": [1.91]}, "height_over_the_clean_face's_outermost_heavy_atom_ang": 3.7, "binding_energy_eV": {"r²SCAN": 530.99, "RPBE": 530.98, "PBEsol": 531.08}, "shifts": [{"from": "free Hf(OtBu)4's O bonded to C and Hf", "eV": {"r²SCAN": -0.39, "RPBE": -0.51, "PBEsol": -0.36}, "initial-state_part_in_r²SCAN_eV": 1.24, "final-state_part_in_r²SCAN_eV": -1.63}], "in_r²SCAN": {"bader_charge_without_and_with_the_hole_e": [-1.22, -0.72], "species'_gain_of_bader_electrons_with_the_hole": 0.5, "correction_for_the_hole's_images_already_included_eV": -0.07}}, {"line": "C 1s", "atom": "C5", "which_is": "C in Hf(OtBu)4, bonded to 3 H and C", "atoms_like_it_with_itself": 12, "bond_lengths_ang": {"H": [1.09, 1.09, 1.09], "C": [1.53]}, "height_over_the_clean_face's_outermost_heavy_atom_ang": 4.6, "doubt": "The hole draws much of an electron from the slab, although it lies over 4 Å above the surface. That state may be weak in a spectrum, whose main line would then lie higher.", "binding_energy_eV": {"r²SCAN": 284.75, "RPBE": 284.79, "PBEsol": 284.69}, "shifts": [{"from": "free Hf(OtBu)4's C bonded to 3 H and C", "eV": {"r²SCAN": -0.43, "RPBE": -0.59, "PBEsol": -0.45}, "initial-state_part_in_r²SCAN_eV": 1.13, "final-state_part_in_r²SCAN_eV": -1.56}], "in_r²SCAN": {"bader_charge_without_and_with_the_hole_e": [-0.02, -1.12], "species'_gain_of_bader_electrons_with_the_hole": 0.45, "range_of_the_like_atoms'_initial-state_shifts_from_this_one_eV": [-0.12, 0.12], "correction_for_the_hole's_images_already_included_eV": -0.12}}, {"line": "Cu 2p3/2", "atom": "Cu6", "which_is": "surface Cu bonded to 9 Cu, and to Hf of the species", "atoms_like_it_with_itself": 2, "bond_lengths_ang": {"Cu": "2.47 to 2.53", "species Hf": [2.94]}, "height_over_the_clean_face's_outermost_heavy_atom_ang": 0.0, "binding_energy_eV": {"r²SCAN": 932.77, "RPBE": 932.78, "PBEsol": 932.76}, "shifts": [{"from": "the substrate's own line", "eV": {"r²SCAN": -0.03, "RPBE": -0.03, "PBEsol": -0.05}, "initial-state_part_in_r²SCAN_eV": -0.08, "final-state_part_in_r²SCAN_eV": 0.05}], "in_r²SCAN": {"bader_charge_without_and_with_the_hole_e": [-0.2, 0.27], "correction_for_the_hole's_images_already_included_eV": 0.0}}, {"line": "Cu 2p3/2", "atom": "Cu7", "which_is": "surface Cu bonded to 9 Cu, and to O of the species", "atoms_like_it_with_itself": 2, "bond_lengths_ang": {"Cu": "2.52 to 2.68", "species O": [2.05]}, "height_over_the_clean_face's_outermost_heavy_atom_ang": 0.2, "binding_energy_eV": {"r²SCAN": 932.39, "RPBE": 932.39, "PBEsol": 932.4}, "shifts": [{"from": "the substrate's own line", "eV": {"r²SCAN": -0.42, "RPBE": -0.42, "PBEsol": -0.41}, "initial-state_part_in_r²SCAN_eV": -0.32, "final-state_part_in_r²SCAN_eV": -0.1}], "in_r²SCAN": {"bader_charge_without_and_with_the_hole_e": [0.2, 0.7], "correction_for_the_hole's_images_already_included_eV": 0.0}}], "agreement_of_the_functionals": {"shifts_whose_sign_they_agree_on": 6, "shifts_whose_sign_they_disagree_on": 0, "other_shifts_within_0.1_eV_of_zero_in_one_or_more": 1, "their_mean_span": "0.12 eV, or 34% of the shifts' mean size"}, "clean_face's_top_atoms'_binding_energies_in_r²SCAN_eV": ["Cu bonded to 9 Cu, 0.0 Å deep: 932.48", "Cu bonded to 12 Cu, 2.0 Å deep: 932.77"], "structure": {"about": "In Å, with z along the outward normal. The atoms with lines are numbered, and the rest of the species and the slab's nearest atoms follow.", "cell_ang": [[13.081, 0.0, 0.0], [-6.541, 11.329, 0.0], [0.0, 0.0, 23.0]], "atoms": ["Hf1 0.00 0.00 0.00", "O2 -2.08 -0.02 -0.34", "C3 -0.06 2.90 1.64", "O4 0.02 -1.60 1.05", "C5 2.70 0.05 2.01", "Cu6 0.00 -1.26 -2.66", "Cu7 -2.17 0.00 -2.39", "C -0.06 2.75 3.16", "C 1.16 3.69 1.18", "C -1.34 3.60 1.18", "O -0.02 1.60 1.05", "H -0.10 3.73 3.63", "H -0.92 2.17 3.49", "H 0.85 2.24 3.49", "H 2.07 3.24 1.57", "H 1.10 4.72 1.53", "H 1.21 3.70 0.09", "H -1.39 3.60 0.08", "H -1.35 4.64 1.52", "H -2.22 3.10 1.57", "C 3.21 0.07 0.57", "C 4.10 -1.15 0.34", "C 4.00 1.34 0.34", "O 2.08 0.02 -0.34", "H 2.11 -0.85 2.20", "H 3.54 0.07 2.71", "H 2.06 0.91 2.20", "H 4.86 -1.22 1.12", "H 3.52 -2.07 0.32", "H 4.64 -1.06 -0.62", "H 4.56 1.29 -0.61", "H 3.35 2.22 0.30", "H 4.75 1.48 1.12", "C 1.33 -3.60 1.18", "C 0.06 -2.90 1.64", "C -1.16 -3.69 1.18", "C 0.06 -2.75 3.16", "H 1.35 -4.64 1.52", "H 1.39 -3.61 0.08", "H 2.22 -3.10 1.57", "H -1.22 -3.70 0.09", "H -2.07 -3.24 1.57", "H -1.10 -4.72 1.53", "H 0.10 -3.73 3.63", "H 0.92 -2.17 3.49", "H -0.84 -2.24 3.49", "C -2.70 -0.05 2.01", "C -3.21 -0.07 0.57", "C -4.09 1.15 0.34", "C -4.00 -1.34 0.34", "H -3.54 -0.07 2.71", "H -2.06 -0.91 2.20", "H -2.11 0.85 2.20", "H -4.86 1.23 1.12", "H -4.63 1.06 -0.62", "H -3.51 2.07 0.32", "H -4.76 -1.48 1.12", "H -3.35 -2.21 0.31", "H -4.56 -1.29 -0.61", "Cu 2.18 0.01 -2.39", "Cu 4.37 1.28 -2.67", "Cu -4.37 -1.27 -2.67", "Cu 4.37 -1.28 -2.66", "Cu -4.37 1.27 -2.66", "Cu 1.48 -1.23 -4.64", "Cu -0.74 0.01 -4.65", "Cu -0.71 -2.51 -4.68", "Cu -2.16 -2.54 -2.64", "Cu 0.01 -3.77 -2.63", "Cu 0.00 1.26 -2.65", "Cu 2.18 -2.54 -2.64", "Cu -2.17 2.55 -2.63", "Cu -2.88 1.25 -4.62", "Cu -2.88 -1.23 -4.62", "Cu 0.00 3.78 -2.63", "Cu -6.54 0.00 -2.68", "Cu 6.54 -2.53 -2.65", "Cu 2.18 2.54 -2.64", "Cu 6.55 2.54 -2.65", "Cu -2.18 5.04 -2.62", "Cu 2.18 -5.04 -2.62", "Cu -2.18 -5.04 -2.62", "Cu 2.18 5.04 -2.63"]}, "run_times": ["the ground state of a slab in VASP, in PBEsol and then RPBE and then r²SCAN (165 atoms): 11,589 s on 16 vCPUs (AMD EPYC).", "a core hole of a slab in VASP, in PBEsol and then RPBE and then r²SCAN, 7 runs (165 atoms): 4,391 to 8,297 s each on 16 vCPUs (AMD EPYC, Intel Xeon)."]}